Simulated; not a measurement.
{"formula": "GeSe", "space_group": "Pnma", "property": "relaxed structure and ground state", "method": {"name": "r²SCAN+D3", "program": "dft", "in_general": "The crystal is relaxed with density functional theory in a plane-wave PAW code, using r²SCAN+D3, with spin. That is r²SCAN, a meta-GGA functional, with the D3(BJ) correction for dispersion forces. DFT starts from a learned potential's guess (PET-MAD or PET-OMat) where that lies near the starting structure, and from the starting structure too where the guess goes far. A few collinear magnetic orders are tried wherever a moment survives, and the relaxation keeps the starting symmetry unless such an order lowers it. All this is at 0 K, for perfectly ordered crystals, without zero-point energy, spin–orbit coupling or a Hubbard U. D3 adds an attraction between pairs of atoms, whose strength goes by their elements and their numbers of neighbours. It is used with Becke–Johnson damping and without its three-body term. D4 has one, but its pair terms differ too, since they depend on charges and have other fitted numbers. In the binding between layers, chains or molecules, that difference outweighed the triples in about half of 38 crystals that we compared. For some elements the pairs' strength can change abruptly with the number of neighbours, which put steps of up to 75 meV per atom in the energies of their measured crystals as we scaled the cells. Such steps turned up with Cr, Mn, Fe, Co, Ni, Ge, Mo, Tc, Ru, Pd, In, Sn, W, Re, Tl and Pb, though seldom with some of them."}, "notes": ["The dispersion term of r²SCAN+D3 can change abruptly with an atom's number of neighbours. As we scaled measured crystals' cells, this put steps of up to 5 meV per atom in the energies of some with Ge. We didn't check this crystal or its elements' references for such a step. One could make its cell and energy wrong."], "caution": "Some of these results are doubtful; see the notes after them.", "structure": {"cell": {"a": 11.006, "b": 3.79, "c": 4.591}, "sites": [["Ge", "4c", 0.1252, 0.25, 0.1188], ["Se", "4c", 0.3513, 0.25, 0.9886]], "relaxed_in": "r²SCAN+D3", "starting_structure": "a measured one from the Crystallography Open Database", "before_relaxation": {"space_group": "Pnma", "cell": {"a": 10.79, "b": 3.82, "c": 4.38}, "sites": [["Ge", "4c", 0.121, 0.25, 0.106], ["Se", "4c", 0.352, 0.25, 0.997]]}}, "values": {"volume_Å3_per_atom": 23.94, "density_g_per_cm3": 5.26, "formation_energy_eV_per_atom": -0.222, "band_gap_eV": 1.08, "least_direct_gap_eV": 1.08, "magnetic_order": "none"}, "measured": ["Measured at an unlisted temperature: a = 10.790 Å, b = 3.820 Å and c = 4.380 Å (Okazaki, Journal of the Physical Society of Japan 13, 1151, 1958; COD 1528768). The relaxed volume is 6.1% larger. In the measured cell, the relaxed fractional coordinates put every atom within 0.08 Å of its measured place."], "notes_on_the_results": {"notes": ["Relaxed GeSe: space group Pnma, 8 atoms in the primitive cell, 23.94 Å³ per atom, 5.26 g/cm³", "Neighbours: Ge has 3 Se at 2.56 Å [GeSe₃ trigonal pyramid]. Se has 3 Ge at 2.56 Å. The shortest Ge–Ge distance is 3.52 Å.", "The strongest bonds, judged by their lengths, form layers, and the shortest contact between those is Ge–Se at 3.51 Å.", "Formation energy: −0.222 eV per atom, from Ge (space group Fd-3m) and trigonal Se (space group P3_121).", "D3's coefficients for Ge aren't steady in this crystal. As its lengths go from 85% to 102%, their change moves D3's energy by 28 meV per atom, by the program s-dftd3. In our tests of HSE06+D3, crystals in which it moved by over 8 meV per atom typically came out 2% larger in volume than in r²SCAN+rVV10, and others 3% smaller. So this cell and its energy may be false.", "Magnetism: no moments survive from a start with parallel spins.", "Band gap (r²SCAN+D3): 1.08 eV, direct, at Γ."], "on_the_method": {"caveats": ["D3's coefficients for Ge aren't steady in this crystal. As its lengths go from 85% to 102%, their change moves D3's energy by 28 meV per atom, by the program s-dftd3. In our tests of HSE06+D3, crystals in which it moved by over 8 meV per atom typically came out 2% larger in volume than in r²SCAN+rVV10, and others 3% smaller. So this cell and its energy may be false.", "D3's coefficients change steeply with this crystal's size, which may have given it a false cell, energy, modulus or magnetic order."]}}, "run_times": {"this_calculation": ["r²SCAN+D3 single point (8 atoms, 50 k-points, spin-polarised): 52 s on 4 vCPUs (Intel Xeon).", "r²SCAN+D3 relaxation (8 atoms, 50 k-points, 11 steps): 86 s on 4 vCPUs (Intel Xeon).", "r²SCAN+D3 relaxation (8 atoms, 210 k-points, 8 steps): 48 s on 16 vCPUs (AMD EPYC).", "r²SCAN+D3 single point with band energies, 2 runs (8 atoms, 60 k-points): 11 s (bands at 26 k-points) and 22 s (bands at 90 k-points) on 4 vCPUs (Intel Xeon).", "s-dftd3, D3 dispersion energies at several volumes (8 atoms): 2 s on 4 vCPUs (Intel Xeon).", "Together these used 24 vCPU-minutes."]}}